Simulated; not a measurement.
{"formula": "GaAlN2", "space_group": "P3m1", "property": "Pockels effect", "method": {"name": "r²SCAN perturbation theory for χ⁽²⁾, the Raman tensors, the Born charges and the vibrations at Γ, in a clamped cell at 0 K and at low optical frequency", "program": "The DFT code, with our own scripts for combining those by Veithen, Gonze and Ghosez's formula", "known_error": "In our tests on ten bulk crystals with gaps over 1.5 eV in r²SCAN, a main entry was typically 16% from the measured one and 0.6 to 1.3 times it, but three or four times off against films of AlN and GaN, and other entries were rougher."}, "notes": ["r is in Voigt's notation, with x along a and z along c. Symmetry gives the entries that aren't listed, and all change sign in the inverted crystal.", "Each largest value is over all polarisations of the light and directions of the field. The field's sense, which isn't given, is the one that makes r positive, and its parts' signs follow that.", "A field E changes the refractive index n by −n³rE/2.", "The remaining notes are on the crystal's structure and ground state.", "The gap in r²SCAN is typically 20 to 30% too narrow, by our tests."], "values": {"largest_r_pm_per_V": 1.37, "largest_n3r_pm_per_V": 14.7, "largest_n3r_over_the_permittivity_along_the_field_pm_per_V": 1.52, "of_the_largest_r": {"light_polarised": "along c", "field": "along c", "electrons_part_pm_per_V": 0.07, "ions_part_pm_per_V": 1.31, "clamped_permittivity_along_the_field": 9.66, "vibrations_that_give_most": [{"frequency_cm-1": 605, "part_pm_per_V": 1.05, "kinetic_energy": "58% on N and 42% on Al"}, {"frequency_cm-1": 425, "part_pm_per_V": 0.33, "kinetic_energy": "44% on Ga, 35% on Al and 21% on N"}]}, "r_pm_per_V": {"r33": 1.37, "r13": -0.52, "r51": -0.34, "r22": -0.29}, "electrons_parts_pm_per_V": {"r33": 0.07, "r13": 0.11, "r51": 0.11, "r22": -0.26}, "ions_parts_pm_per_V": {"r33": 1.31, "r13": -0.63, "r51": -0.45, "r22": -0.03}, "refractive_indices_for_light_polarised": {"across c": 2.171, "along c": 2.202}}, "structure": {"cell": {"a": 3.143, "c": 5.093}, "sites": [["Ga", "1a", 0, 0, 0], ["Al", "1b", "1/3", "2/3", 0.498], ["N", "1a", 0, 0, 0.3851], ["N", "1b", "1/3", "2/3", 0.8698]], "relaxed_in": "r²SCAN", "starting_structure": "a calculated one from the Materials Project"}, "ground_state": {"method": "r²SCAN", "program": "dft", "energy_above_hull_meV_per_atom": 8, "magnetic_order": "none"}, "notes_on_the_results": {"notes": ["The electrons' response keeps r²SCAN's own gap, which is about 3.4 eV on its k-mesh, though a mesh can miss the band edges. The cell is clamped, as above its acoustic resonances, so the part that a piezoelectric strain adds is left out.", "The product n³r is largest for about the same light and field as r.", "The ratio of n³r to the clamped permittivity along the field is largest for about the same light and field as r."]}, "run_times": {"this_property": ["r²SCAN DFPT Raman tensors and χ⁽²⁾ with their ground state (4 atoms, 75 k-points, 320-point k-mesh for the density and further k-points of its own for the field's response): 10 s on 16 vCPUs (AMD EPYC).", "r²SCAN DFPT Γ-point phonons, permittivity and Born charges with their ground state (4 atoms, 243 k-points, 243-point k-mesh for the density and further k-points of its own for the field's response): 25 s on 4 vCPUs (Intel Xeon Platinum 8259CL).", "Together these used 4.3 vCPU-minutes."]}}